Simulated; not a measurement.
{"formula": "Mg5VO6", "space_group": "C2/m", "property": "magnetic ground state among collinear orders", "method": {"name": "r²SCAN+U (U = 1 eV on V)", "program": "dft", "known_error": "On oxides and halides with a U in our tests, it told rightly whether a magnet has a net moment or is an antiferromagnet in 158 of 184, missed measured ordered moments by 0.3 μB on average, and gave an order to 10 of 11 that really have none."}, "notes": ["The moments are spins alone, and a site's is that within a sphere whose radius is about 0.4 of its atom's shortest bond.", "In our tests on oxides, the gap in r²SCAN with a U missed measured ones by 0.5 eV on average, and was about as often too wide as too narrow."], "caution": "Some of these results are doubtful; see the notes after them.", "structure": {"cell": {"a": 5.18, "b": 8.975, "c": 5.179, "beta": 109.47}, "sites": [["Mg", "2a", 0, 0, 0], ["Mg", "4g", 0, 0.3336, 0], ["Mg", "4h", 0, 0.1669, 0.5], ["V", "2d", 0, 0.5, 0.5], ["O", "4i", 0.2455, 0, 0.755], ["O", "8j", 0.2457, 0.1698, 0.2471]], "relaxed_in": "r²SCAN+U (U = 1 eV on V)", "starting_structure": "a calculated one from the Alexandria database"}, "values": {"magnetic_order": "antiferromagnetic", "kind_of_order_is_decided_in_this_method": true, "net_moment_μB_per_formula_unit": 0.0, "site_moments_μB": {"V": [2.24, -2.24]}, "list_of_orders": [{"order": "the ground state's order (spins opposed in 3/4 of the V–V pairs at 5.18 Å and all at 5.98 Å)", "energy_meV_per_magnetic_atom": -4.0}, {"order": "spins opposed in 3/4 of the V–V pairs at 5.18 Å and none at 5.98 Å", "energy_meV_per_magnetic_atom": -3.4}, {"order": "spins opposed in half of the V–V pairs at 5.18 Å and all at 5.98 Å", "energy_meV_per_magnetic_atom": -3.0}, {"order": "spins opposed in half of the V–V pairs at 5.18 Å and none at 5.98 Å", "energy_meV_per_magnetic_atom": -2.6}, {"order": "parallel spins", "energy_meV_per_magnetic_atom": 0}]}, "ground_state": {"method": "r²SCAN+U", "program": "dft", "energy_above_hull_meV_per_atom": 10}, "notes_on_the_results": {"notes": ["By their coarse meshes of k-points, the list's energies can be several meV off.", "The lowest calculated mixture of competing phases rests on the fitted energy of V, with which that metal's compounds are usually off by 0.1 eV for each of its atoms, and seldom by over 0.3. Alloys and other metal-rich compounds of V are left out in r²SCAN+U, and one of them might lower the mixture.", "Spins are opposed in 3/4 of the V–V pairs at 5.18 Å and in all at 5.98 Å.", "This is the lowest state found from seven collinear starts. The list's distances and energies, per V, are from rougher runs with fewer k-points, on the structure relaxed from parallel spins. With the full k-points, and relaxed only where that promised a gain, this state lies 4.0 meV per V below parallel spins. The list leaves out further states, from −2.1 up."]}}